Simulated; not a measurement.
{"formula": "CaCuScTe3", "space_group": "Cmcm", "property": "band gap", "method": {"name": "HSE06, without phonons or spin–orbit coupling, but for the values that name the coupling", "program": "dft", "known_error": "In our tests on 80 compounds of Cu or Ag, HSE06 missed the measured gap by 0.35 eV on average, and was usually too narrow."}, "notes": ["The change that spin–orbit coupling makes to the gap is from HSE06 made self-consistent with it.", "Coordinates of k are in the reciprocal axes of the conventional cell."], "structure": {"cell": {"a": 4.148, "b": 13.95, "c": 10.87}, "sites": [["Ca", "4c", 0, 0.2383, 0.25], ["Cu", "4c", 0, 0.5279, 0.25], ["Sc", "4a", 0, 0, 0], ["Te", "4c", 0, 0.9146, 0.25], ["Te", "8f", 0, 0.3597, 0.5607]], "relaxed_in": "r²SCAN+rVV10", "starting_structure": "a calculated one from the Open Quantum Materials Database"}, "values": {"band_gap_eV": 0.86, "gap_type": "indirect", "valence_top_at": "Γ", "conduction_bottom_at": "zone-boundary point k = (0, 1, 0)", "least_direct_gap_eV": 1.14, "least_direct_gap_at": "zone-boundary point k = (0, 1, 0)", "band_gap_with_spin_orbit_eV": 0.6, "least_direct_gap_with_spin_orbit_eV": 0.91}, "ground_state": {"method": "r²SCAN+rVV10", "program": "dft", "energy_above_hull_meV_per_atom": 21, "band_gap_eV": 0.45, "band_gap_with_spin_orbit_eV": 0.22, "magnetic_order": "none"}, "run_times": {"this_property": ["HSE06 single point with band energies (12 atoms, 81 k-points, bands at 5 k-points): 46 s on 16 vCPUs (AMD EPYC).", "HSE06 single point, 2 runs (12 atoms): 11 s (12 k-points) and 35 s (81 k-points) on 16 vCPUs (AMD EPYC).", "HSE06+SOC single point (12 atoms, 12 k-points): 82 s on 16 vCPUs (AMD EPYC).", "Together these used 46 vCPU-minutes."]}}